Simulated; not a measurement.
{"material": "In(101) on MoB(112) (α-MoB structure)", "family": "metal films on borides", "design": {"metal": "In(101)", "substrate": "MoB(112)"}, "interface": "In(101) on MoB(112) (α-MoB structure)", "metal_structure": "body-centred tetragonal", "model": "A clean film on a clean face, at 0 K. It is strained to a common cell with at least six of its atoms to a layer, and never to a smaller one or a multiple of that, even where the two lattices match, so it usually meets the face at many different sites. The work of adhesion is the work to part them, or twice the metal's surface energy if that is less. The contact angle follows from it by the Young–Dupré equation.", "method": "r²SCAN+rVV10 with PAW at 450 eV, in the DFT code. The learned potential PET-MAD searched for the face's reconstruction and the film's placing, and DFT relaxed the lowest that it found, with the ceramic's lower half held and the film's outer layers rigid. There is no dipole correction. Each material's crystal and surface energy, and an insulator's band edges, were calculated once beforehand, and aren't among this design's timed runs.", "check_against_measurements": {"summary": "The work of adhesion was compared with published wetting, mostly read at second hand (Samsonov 1973, Passerone 2006 and 2007, and others). Nearly all is of liquid drops, whose works were divided by 0.78, the median ratio of the liquids' measured tensions to the calculated surface energies. On 18 pairs, changes were 1.21 J/m² off, against 1.36 for predicting none. All 18 were calculated to wet fully, though 13 were measured at over 90°, perhaps on oxidised faces. Each value is then twice the metal's surface energy, whatever the substrate. With one disputed pair, Cu on TiB₂, the method is no better than predicting no change. The height is unchecked. Those pairs are all on TiB₂, ZrB₂ and HfB₂, so the other borides are unchecked, as are films of Sb, Bi and compounds.", "properties": {"work of adhesion": {"bar": "missed, with an error in a change of 1.21 J/m² where at most 0.45 was allowed, and 55% of signs right where 80% were needed", "least_change_taken_as_resolved": "1.3 J/m²"}}}, "caution": "Some of these results are doubtful; see the notes after them.", "work_of_adhesion_J_per_m2": 1.03, "work_to_part_J_per_m2": 2.06, "work_to_part_before_sides_relax_J_per_m2": 2.47, "work_to_part_by_PET_MAD_J_per_m2": 1.76, "given_back_as_sides_relax_J_per_m2": {"film": 0.2, "ceramic": 0.22}, "contact_angle_degrees": 0, "metal_surface_energy_J_per_m2": 0.52, "ceramic_surface_energy_mean_of_both_faces_J_per_m2": 3.06, "first_layer_above_highest_ceramic_atom_angstrom": 2.05, "first_layer_to_nearest_ceramic_atom": {"In–B": {"least_angstrom": 2.43, "mean_angstrom": 2.54, "film_atoms": 8, "film_atoms_near_the_least": 8, "near_means_within_angstrom": 0.35}, "In–Mo": {"least_angstrom": 2.92, "mean_angstrom": 2.95, "film_atoms": 8, "film_atoms_near_the_least": 8, "near_means_within_angstrom": 0.35}}, "in_the_top_angstrom_of_a_cell_of_the_bare_face": "4 B and 4 Mo", "area_angstrom2": 77.0, "film_principal_strains": [0.0543, -0.0393], "angle_as_laid_between_film_shortest_in_plane_bond_and_face_shortest_repeat_degrees": 44.8, "k_mesh": [3, 3, 1], "crystals": ["MoB is indexed in I41/amd, with a = 3.111 Å, c = 16.931 Å, as DFT relaxed it. It started from the Crystallography Open Database's entry 9008953, which PET-MAD relaxed first."], "structure_relaxed_by_PET_MAD": {"cell_angstrom": [[0.0, 8.747, 0.0], [-8.8, 0.0, 0.0], [0.0, 0.0, 28.451]], "elements": ["B", "B", "B", "B", "Mo", "Mo", "Mo", "Mo", "Mo", "Mo", "Mo", "Mo", "B", "B", "B", "B", "B", "B", "B", "B", "Mo", "Mo", "Mo", "Mo", "Mo", "Mo", "Mo", "Mo", "B", "B", "B", "B", "B", "B", "B", "B", "Mo", "Mo", "Mo", "Mo", "Mo", "Mo", "Mo", "Mo", "B", "B", "B", "B", "B", "B", "B", "B", "Mo", "Mo", "Mo", "Mo", "Mo", "Mo", "Mo", "Mo", "B", "B", "B", "B", "In", "In", "In", "In", "In", "In", "In", "In", "In", "In", "In", "In", "In", "In", "In", "In", "In", "In", "In", "In", "In", "In", "In", "In", "In", "In", "In", "In", "In", "In", "In", "In"], "positions_angstrom": [[-1.114, 6.449, 5.5], [-5.514, 6.449, 5.5], [-4.388, 2.076, 5.5], [-8.788, 2.076, 5.5], [-2.19, 2.667, 5.799], [-6.59, 2.667, 5.799], [-3.31, 7.04, 5.798], [-7.711, 7.04, 5.798], [-1.107, 0.04, 6.126], [-5.507, 0.04, 6.126], [-4.393, 4.414, 6.125], [-8.794, 4.414, 6.125], [-2.172, 5.077, 5.868], [-6.572, 5.077, 5.868], [-3.328, 0.704, 5.869], [-7.728, 0.704, 5.869], [-3.306, 5.819, 7.602], [-7.706, 5.819, 7.602], [-2.195, 1.445, 7.602], [-6.595, 1.445, 7.602], [-4.374, 2.12, 7.812], [-8.774, 2.12, 7.812], [-1.127, 6.493, 7.812], [-5.528, 6.493, 7.812], [-3.3, 8.232, 8.207], [-7.7, 8.232, 8.207], [-2.2, 3.859, 8.207], [-6.6, 3.859, 8.207], [-4.4, 4.54, 8.384], [0.0, 4.54, 8.384], [-1.1, 0.167, 8.384], [-5.5, 0.167, 8.384], [-1.105, 5.257, 9.757], [-5.505, 5.256, 9.757], [-4.399, 0.883, 9.754], [0.002, 0.884, 9.755], [-2.195, 1.576, 9.929], [-6.596, 1.576, 9.934], [-3.307, 5.948, 9.934], [-7.706, 5.947, 9.934], [-1.104, 7.666, 10.315], [-5.505, 7.663, 10.318], [-4.398, 3.292, 10.319], [-8.797, 3.291, 10.318], [-2.205, 3.984, 10.547], [-6.606, 3.981, 10.547], [-3.298, 8.359, 10.542], [-7.698, 8.356, 10.544], [-3.314, 4.706, 11.95], [-7.714, 4.711, 11.954], [-2.191, 0.337, 11.942], [-6.59, 0.338, 11.946], [-4.398, 1.059, 12.016], [-8.795, 1.053, 12.025], [-1.104, 5.431, 12.023], [-5.505, 5.425, 12.026], [-3.303, 7.125, 12.433], [-7.701, 7.125, 12.436], [-2.195, 2.748, 12.434], [-6.597, 2.749, 12.441], [-4.39, 3.425, 12.574], [-8.795, 3.435, 12.564], [-1.111, 7.803, 12.56], [-5.512, 7.806, 12.568], [-11.6, 4.794, 14.472], [-11.466, 9.18, 14.471], [-13.909, 6.858, 14.752], [-13.575, 11.288, 14.831], [-15.841, 9.164, 14.474], [-16.003, 4.785, 14.517], [-17.949, 11.23, 14.751], [-9.494, 6.865, 14.784], [-9.524, 11.235, 17.637], [-10.528, 7.96, 17.444], [-11.638, 4.706, 17.542], [-12.751, 10.047, 17.52], [-13.83, 6.869, 17.639], [-14.955, 12.272, 17.569], [-16.077, 9.041, 17.545], [-8.31, 5.698, 17.522], [-8.357, 12.372, 20.252], [-9.457, 9.092, 20.252], [-10.557, 5.812, 20.252], [-11.658, 11.279, 20.252], [-12.758, 7.999, 20.252], [-13.858, 4.719, 20.252], [-14.958, 10.185, 20.252], [-16.058, 6.905, 20.252], [-10.333, 12.595, 22.951], [-11.433, 9.315, 22.951], [-12.533, 6.035, 22.951], [-13.633, 11.502, 22.951], [-14.733, 8.222, 22.951], [-15.834, 4.942, 22.951], [-8.133, 10.408, 22.951], [-9.233, 7.128, 22.951]]}, "structure_relaxed_by_DFT": {"cell_angstrom": [[0.0, 8.747, 0.0], [-8.8, 0.0, 0.0], [0.0, 0.0, 28.451]], "elements": ["B", "B", "B", "B", "Mo", "Mo", "Mo", "Mo", "Mo", "Mo", "Mo", "Mo", "B", "B", "B", "B", "B", "B", "B", "B", "Mo", "Mo", "Mo", "Mo", "Mo", "Mo", "Mo", "Mo", "B", "B", "B", "B", "B", "B", "B", "B", "Mo", "Mo", "Mo", "Mo", "Mo", "Mo", "Mo", "Mo", "B", "B", "B", "B", "B", "B", "B", "B", "Mo", "Mo", "Mo", "Mo", "Mo", "Mo", "Mo", "Mo", "B", "B", "B", "B", "In", "In", "In", "In", "In", "In", "In", "In", "In", "In", "In", "In", "In", "In", "In", "In", "In", "In", "In", "In", "In", "In", "In", "In", "In", "In", "In", "In", "In", "In", "In", "In"], "positions_angstrom": [[-1.114, 6.449, 5.5], [-5.514, 6.449, 5.5], [-4.388, 2.076, 5.5], [-8.788, 2.076, 5.5], [-2.19, 2.667, 5.799], [-6.59, 2.667, 5.799], [-3.31, 7.04, 5.798], [-7.711, 7.04, 5.798], [-1.107, 0.04, 6.126], [-5.507, 0.04, 6.126], [-4.393, 4.414, 6.125], [-8.794, 4.414, 6.125], [-2.172, 5.077, 5.868], [-6.572, 5.077, 5.868], [-3.328, 0.704, 5.869], [-7.728, 0.704, 5.869], [-3.306, 5.819, 7.602], [-7.706, 5.819, 7.602], [-2.195, 1.445, 7.602], [-6.595, 1.445, 7.602], [-4.374, 2.12, 7.812], [-8.774, 2.12, 7.812], [-1.127, 6.493, 7.812], [-5.528, 6.493, 7.812], [-3.3, 8.232, 8.207], [-7.7, 8.232, 8.207], [-2.2, 3.859, 8.207], [-6.6, 3.859, 8.207], [-4.4, 4.54, 8.384], [0.0, 4.54, 8.384], [-1.1, 0.167, 8.384], [-5.5, 0.167, 8.384], [-1.105, 5.26, 9.751], [-5.506, 5.259, 9.75], [-4.401, 0.887, 9.749], [-0.002, 0.885, 9.749], [-2.201, 1.57, 9.904], [-6.603, 1.571, 9.91], [-3.308, 5.943, 9.908], [-7.706, 5.943, 9.908], [-1.114, 7.67, 10.32], [-5.513, 7.669, 10.324], [-4.399, 3.297, 10.326], [-8.798, 3.298, 10.326], [-2.211, 3.987, 10.53], [-6.612, 3.986, 10.534], [-3.3, 8.36, 10.528], [-7.699, 8.356, 10.53], [-3.312, 4.688, 11.936], [-7.711, 4.691, 11.953], [-2.205, 0.32, 11.947], [-6.604, 0.319, 11.939], [-4.423, 1.032, 12.0], [-8.822, 1.026, 12.01], [-1.096, 5.402, 12.011], [-5.495, 5.397, 12.015], [-3.333, 7.122, 12.395], [-7.734, 7.119, 12.401], [-2.188, 2.738, 12.394], [-6.587, 2.741, 12.401], [-4.386, 3.391, 12.585], [-8.792, 3.398, 12.575], [-1.134, 7.77, 12.561], [-5.53, 7.776, 12.57], [-11.622, 4.717, 14.468], [-11.579, 9.09, 14.518], [-13.905, 6.751, 14.732], [-13.703, 11.174, 14.821], [-15.948, 9.099, 14.48], [-16.017, 4.678, 14.562], [-18.09, 11.143, 14.749], [-9.48, 6.77, 14.755], [-9.548, 11.322, 17.67], [-10.265, 7.84, 17.48], [-11.621, 4.832, 17.518], [-12.496, 9.934, 17.534], [-13.874, 6.947, 17.652], [-14.698, 12.15, 17.596], [-16.048, 9.175, 17.529], [-8.084, 5.573, 17.53], [-8.201, 12.507, 20.232], [-9.301, 9.227, 20.232], [-10.401, 5.947, 20.232], [-11.502, 11.414, 20.232], [-12.602, 8.134, 20.232], [-13.702, 4.854, 20.232], [-14.802, 10.321, 20.232], [-15.902, 7.041, 20.232], [-10.177, 12.73, 22.931], [-11.277, 9.45, 22.931], [-12.377, 6.17, 22.931], [-13.477, 11.637, 22.931], [-14.577, 8.357, 22.931], [-15.678, 5.077, 22.931], [-7.977, 10.544, 22.931], [-9.077, 7.264, 22.931]]}, "work_of_adhesion_is_capped": "The calculated work to part is larger than the metal's own work of cohesion, so the work of adhesion is the latter. The work to part is the interface's, and a margin of under about 0.1 J/m² doesn't settle which would break first.", "notes_on_the_results": {"warnings": ["The first layer's atoms have moved sideways against one another by 0.8 Å in rms, so that layer has turned or rearranged under the rest of the film, and the results are for that structure. In PET-MAD this placing takes 1.76 J/m² to part, against a median of 1.75 for all 16."]}, "run_times": ["search of a film's placings with PET-MAD (96 atoms): 142 s on 16 vCPUs (AMD EPYC).", "r²SCAN+rVV10 relaxation of a slab, 5 runs (32 to 96 atoms): 48 to 883 s each on 16 vCPUs (AMD EPYC, Intel Xeon)."]}